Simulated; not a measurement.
{"formula": "TlAgS", "space_group": "Pnma", "property": "spin–orbit splittings at the band edges", "method": {"name": "r²SCAN with spin–orbit coupling", "program": "dft", "known_error": "In our tests on 11 semiconductors with no atom heavier than tellurium, r²SCAN's split-off energies were typically 5% under the measured ones (in Carrier and Wei, arXiv:cond-mat/0403409), while its gaps are usually too narrow, and its spin splittings have had only one test against measurement (Sakano et al., arXiv:1205.3005)."}, "notes": ["The bands, and so the gap, were made self-consistent with spin–orbit coupling, with no atom moved.", "The crystal has an inversion, which with time reversal keeps every level twofold, so no band's spins are split.", "Coordinates of k are in the reciprocal axes of the conventional cell.", "The remaining notes are on the crystal's structure and ground state.", "r²SCAN puts Cu's and Ag's filled d levels too high, so such a compound's gap is typically 0.6 to 1.1 eV too narrow, and can close."], "caution": "The crystal's structure or ground state is in some doubt; see the notes after the results.", "structure": {"cell": {"a": 9.235, "b": 4.4, "c": 7.181}, "sites": [["Tl", "4c", -0.0011, 0.25, 0.2279], ["Ag", "4c", 0.2349, 0.25, 0.5721], ["S", "4c", 0.3053, 0.25, 0.9105]], "relaxed_in": "r²SCAN", "starting_structure": "a calculated one from the Materials Project"}, "values": {"r²SCAN_gap_without_the_coupling_eV": 0.65, "r²SCAN_gap_with_the_coupling_eV": 0.56, "valence_top_at": "Γ", "conduction_bottom_at": "near k = (0.1, 0, 0)", "valence_spin_splitting_meV": 0, "valence_spin_splitting_coefficient_α_eV_Å": 0, "conduction_spin_splitting_meV": 0, "conduction_spin_splitting_coefficient_α_eV_Å": 0}, "ground_state": {"method": "r²SCAN", "program": "dft", "energy_above_hull_meV_per_atom": 13, "magnetic_order": "none"}, "notes_on_the_results": {"notes": ["Without the coupling, neither edge is a threefold level that lies clear of the other bands, so no split-off energy is given.", "The remaining notes are on the crystal's structure and ground state.", "The crystal's relaxation moved far from the starting structure."]}, "run_times": {"this_property": ["r²SCAN+SOC single point with band energies (12 atoms, 48 k-points, with a search for the band edges over many further k-points): 14 s on 16 vCPUs (AMD EPYC)."]}}